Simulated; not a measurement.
{"formula": "NaGeSbO5", "space_group": "C2/c", "property": "effective masses", "method": {"name": "r²SCAN without spin–orbit coupling or phonons, as the bare bands' conductivity masses, averaged over each edge's carriers at 300 K", "program": "The DFT code and BoltzTraP2 26.3.1", "known_error": "We have no test on bands as narrow as its holes', whose masses depend strongly on the functional, and whose real carriers often hop as small polarons, while in our tests the electrons' masses of 12 semiconductors were 8% off HSE06's."}, "notes": ["A carrier's mass is the harmonic mean over directions.", "The distance to the next band is the least at one k-point, among the states within 0.1 eV of the edge.", "The remaining notes are on the crystal's structure and ground state.", "The gap in r²SCAN is typically 20 to 30% too narrow, by our tests."], "caution": "The crystal's structure or ground state is in some doubt; see the notes after the results.", "values": {"electron_mass_mₑ": 0.38, "electron_masses_by_direction_mₑ": {"normal to the ab plane": 0.37, "along b": 0.37, "along a": 0.41}, "electron_density_of_states_mass_mₑ": 0.38, "effective_density_of_conduction_states_at_300_K_per_cm3": 5.8e+18, "conduction_bottom_at": "Γ", "distance_to_the_next_conduction_band_eV": 2.86, "hole_mass_mₑ": 3.2, "hole_masses_by_direction_mₑ": {"at 7° from the normal to the ab plane": 1.8, "at 7° from a": 4.9, "along b": 5.5}, "hole_density_of_states_mass_mₑ": 3.6, "effective_density_of_valence_states_at_300_K_per_cm3": 1.7e+20, "valence_top_at": "Γ", "distance_to_the_next_valence_band_eV": 0.24}, "structure": {"cell": {"a": 6.742, "b": 8.904, "c": 7.248, "beta": 114.75}, "sites": [["Na", "4e", 0, 0.3331, 0.25], ["Ge", "4e", 0, 0.686, 0.25], ["Sb", "4a", 0, 0, 0], ["O", "4e", 0, 0.0785, 0.25], ["O", "8f", 0.1097, 0.2023, 0.6161], ["O", "8f", 0.192, 0.4368, 0.9213]], "relaxed_in": "r²SCAN", "starting_structure": "a measured one from the Crystallography Open Database"}, "ground_state": {"method": "r²SCAN", "program": "dft", "energy_above_hull_meV_per_atom": 0, "magnetic_order": "none"}, "notes_on_the_results": {"notes": ["The remaining notes are on the crystal's structure and ground state.", "Learned potentials relaxed some other structures of this formula and put them higher, and DFT didn't calculate them, so one may still be lower."]}, "run_times": {"this_property": ["r²SCAN single point with band energies, 5 runs (16 atoms, 48 k-points): from 9 s (bands at 86 k-points) to 18 s (bands at 320 k-points) on 16 vCPUs (AMD EPYC), summing to 59 s.", "BoltzTraP2, band interpolation and Boltzmann transport (16 atoms, 4 bands, 468 irreducible k-points): 7 s on 4 vCPUs (Intel Xeon).", "Together these used 16 vCPU-minutes."]}}